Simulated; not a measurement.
{"formula": "Pd12Pt5Au", "space_group": "C2/m", "property": "plasma frequency and Fermi velocity", "method": {"name": "r²SCAN", "program": "The DFT code and BoltzTraP2 26.3.1", "known_error": "In our tests on 28 metals, its plasma frequencies missed the measured ones by 13% in the median and were mostly too high, most of all in the magnets Fe and FeSn, at 1.7 and 2.6 times the measured."}, "notes": ["These are the figures of the magnetic order that is given, and can change much with that order.", "The remaining notes are on the crystal's structure and ground state.", "The magnetic orders were compared without spin–orbit coupling, which is strong on Pt, and can change which is lowest."], "caution": "Some of these results are doubtful; see the notes after them.", "values": {"plasma_frequency_eV": null, "rms_fermi_velocity_1e5_m_per_s": null, "resistivity_times_mean_free_path_1e-16_ohm_m2": null, "spin_polarisation_of_current_percent": null}, "structure": {"cell": {"a": 14.413, "b": 8.322, "c": 4.821, "beta": 109.16}, "sites": [["Pd", "4g", 0, 0.3322, 0], ["Pd", "4h", 0, 0.1642, 0.5], ["Pd", "8j", 0.1663, 0.1665, 0.3338], ["Pd", "8j", 0.1676, 0.3333, 0.8325], ["Pt", "2a", 0, 0, 0], ["Pt", "4i", 0.1658, 0, 0.8351], ["Pt", "4i", 0.3313, 0, 0.6713], ["Au", "2d", 0, 0.5, 0.5]], "relaxed_in": "r²SCAN", "starting_structure": "a calculated one from the Alexandria database"}, "ground_state": {"method": "r²SCAN", "program": "dft", "energy_above_hull_meV_per_atom": 16, "magnetic_order": "ferromagnetic"}, "notes_on_the_results": {"notes": ["The sums over the Fermi surface are at 300 K, without spin–orbit coupling. The plasma frequency is Drude's, unscreened. All electrons are taken to have one mean free path λ, which isn't calculated. Correlations that make electrons heavier are left out. The figures below failed a check, so they are only a guide, and aren't given as values.", "The plasma frequency is 5.35 eV along b, 5.20 at 16° from the normal to the bc plane and 4.77 at 16° from c, with a root mean square of 5.11. The root-mean-square velocity is 3.34 × 10⁵ m/s.", "The resistivity times λ is 7.58 × 10⁻¹⁶ Ω m² along b, 7.93 at 14° from the normal to the bc plane and 9.98 at 14° from c, with a harmonic mean of 8.38.", "The mean plasma frequency is 4.03 eV for the majority spin and 3.14 eV for the minority spin, which add in squares. In these sums the two spins have 0.35 and 1.01 states per eV and atom, with root-mean-square velocities of 5.23 and 2.38 × 10⁵ m/s. With one relaxation time, the current's spin polarisation is 24%, in favour of the majority spin.", "These figures aren't quite converged: between the two densest k-meshes that were used, the lowest, the middle and the highest plasma frequency differ by 0.23, 0.21 and 0.23 eV, and their root mean square by 4%.", "These figures fail our check of the slopes at some points, where the interpolated ones are about 10% too shallow.", "The remaining notes are on the crystal's structure and ground state.", "DFT often gives a metal weak moments that the real one lacks, so this one's may not be real.", "Spin–orbit coupling takes the ground state's density of states at the Fermi level from 1.32 to 1.63 per eV per atom. So large a change may come from a sharp peak, and is then unreliable.", "Spin–orbit coupling takes the ground state's largest spin moment from 0.46 to 0.13 μB."]}, "run_times": {"this_property": ["r²SCAN single point with band energies, 103 runs (18 atoms, 768 k-points, spin-polarised): from 1.7 min to 7.3 min (both of those: bands at 235 k-points) on 16 vCPUs, summing to 6.1 h.", "BoltzTraP2, band interpolation and Boltzmann transport, 4 runs (18 atoms): from 20 s (36 bands, 88 irreducible k-points) to 49 s (39 bands, 1,586 irreducible k-points) on 4 vCPUs (Intel Xeon), summing to 2.1 min.", "BoltzTraP2, band interpolation and Boltzmann transport, 2 runs (18 atoms, 39 bands): 2.0 min (4,820 irreducible k-points) and 11 min (14,137 irreducible k-points) on 32 vCPUs (Intel Xeon).", "Together these used 105 vCPU-hours."]}}